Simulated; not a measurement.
{"formula": "LaZrTaN3", "space_group": "P2_1/m", "property": "electric field gradients and quadrupole couplings", "method": {"name": "r²SCAN", "program": "dft", "known_error": "In our tests on 74 crystals, 83 quadrupole couplings of various elements lay typically 10% from the measured ones, and within 25% four times in five, though small ones can be far off."}, "notes": ["The gradients are for atoms at rest. Vzz is the tensor's principal value of largest size. A coupling is the size of eQVzz/h, for the isotope's tabulated quadrupole moment Q (Stone, IAEA, INDC(NDS)-0833, 2021). A site's number counts its element's sites in the structure's order.", "Spin–orbit coupling is left out, which can move the gradients at and beside Ta. In our tests it moved some heavy elements' by next to nothing, and Bi's in Bi₂Se₃ by over half."], "caution": "Some of these results are doubtful; see the notes after them.", "structure": {"cell": {"a": 5.803, "b": 3.317, "c": 8.567, "beta": 103.71}, "sites": [["La", "2e", 0.1454, 0.25, 0.1904], ["Zr", "2e", 0.7322, 0.25, 0.4514], ["Ta", "2e", 0.3778, 0.25, 0.86], ["N", "2e", 0.0685, 0.25, 0.6567], ["N", "2e", 0.533, 0.25, 0.6523], ["N", "2e", 0.7321, 0.25, 0.0159]], "relaxed_in": "r²SCAN", "starting_structure": "a calculated one from the Alexandria database"}, "values": {"sites": {"La": {"Vzz_1e21_V_per_m2": -9.99, "asymmetry": 0.29, "isotope": "139La", "quadrupole_coupling_size_MHz": 49.7, "highest_NQR_line_MHz": 10.6}, "Zr": {"Vzz_1e21_V_per_m2": -3.93, "asymmetry": 0.91, "isotope": "91Zr", "quadrupole_coupling_size_MHz": 16.7, "highest_NQR_line_MHz": 4.49}, "Ta": {"Vzz_1e21_V_per_m2": 7.02, "asymmetry": 0.65, "isotope": "181Ta", "quadrupole_coupling_size_MHz": 538, "highest_NQR_line_MHz": 110}, "N1": {"Vzz_1e21_V_per_m2": -1.03, "asymmetry": 0.51, "Vzz_axis": "at 67° to its shortest bond (to Ta)", "isotope": "14N", "quadrupole_coupling_size_MHz": 0.51, "highest_NQR_line_MHz": 0.447}, "N2": {"Vzz_1e21_V_per_m2": -1.11, "asymmetry": 0.69, "Vzz_axis": "at 75° to its shortest bond (to Ta)", "isotope": "14N", "quadrupole_coupling_size_MHz": 0.55, "highest_NQR_line_MHz": 0.508}, "N3": {"Vzz_1e21_V_per_m2": -0.67, "asymmetry": 0.71, "Vzz_axis": "at 77° to its shortest bond (to Ta)", "isotope": "14N", "quadrupole_coupling_size_MHz": 0.329, "highest_NQR_line_MHz": 0.306}}}, "ground_state": {"method": "r²SCAN", "program": "dft", "energy_above_hull_meV_per_atom": 54, "magnetic_order": "none"}, "notes_on_the_results": {"notes": ["By Löwdin's projections, N1's p orbital along the axis of Vzz holds 1.41 electrons, and the two across it 1.40 each on average; N2's p orbital along the axis of Vzz holds 1.41 electrons, and the two across it 1.40 each on average; N3's p orbital along the axis of Vzz holds 1.39 electrons, and the two across it 1.37 each on average. These counts move charge from anions to cations, so they compare only between sites with like neighbours, and to about 0.03 electron. In our tests an imbalance of under 0.2 electron followed the gradient poorly.", "At La, Zr and Ta, a coarser mesh of k-points may change the gradient by up to a quarter, or by 0.04 × 10²¹ V/m² where it is small.", "Where the asymmetry is near 1, Vzz's sign and axis say little."]}, "run_times": {"this_property": ["r²SCAN single point with electric field gradients, 2 runs (12 atoms): 12 s (560 k-points) and 19 s (1,144 k-points) on 16 vCPUs (AMD EPYC).", "r²SCAN single point (12 atoms, 560 k-points): 16 s on 16 vCPUs (AMD EPYC).", "Together these used 13 vCPU-minutes."]}}